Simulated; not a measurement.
{"formula": "Sr3W2O9", "space_group": "C2/c", "property": "core-level shift in X-ray photoemission", "of": {"line": "Sr 3d", "reference": "strontium, in space group 225"}, "method": {"name": "r²SCAN without spin–orbit coupling, with a core electron taken out of one atom in a supercell of 84 atoms, and the valence electrons relaxed (ΔSCF). Our own script subtracts the reference crystal's result", "program": "VASP 6.6.1, with our DFT code and pydefect 0.10.1 for a charged supercell's images", "known_error": "In our tests on 16 lines of oxides with a gap, 11 shifts were 0.4 to 1.5 eV above the measured ones, by 1.1 on average, and the others, which were Ti's and those of the narrow-gap Bi₂O₂Se, were up to 0.8 below them."}, "notes": ["The hole leaves the supercell charged. The screening part includes a correction of +0.43 eV for its periodic images, with the electrons' permittivity of 4.0 to 4.5 that our DFT code gives in r²SCAN.", "Counted from the valence band's top, as the known error's measurements of such crystals are too, a shift tells as much of that top as of the atom's charge. Counted from the Fermi level, as most spectra are, the line would lie higher by up to that top's real distance from the conduction band. The top is r²SCAN's, whose error differs between kinds of state, so a small shift between two crystals with unlike tops may be the functional's.", "The sites of Sr are numbered as the structure lists them, and a value without a site is the mean over its atoms.", "A positive shift is a higher binding energy than the reference's. The initial-state part is from the level's depth in the ground state, and the screening part is positive where the hole is screened less well than in the reference. Satellites, vibrations and surfaces are left out.", "The level's depth is from the crystal's own cell, and the screening part from two runs of the supercell with the same settings, with the hole and without. There the hole's atom is a species of its own, and the others may have softer PAW files.", "The reference was calculated at its measured structure.", "The remaining notes are on the crystal's structure and ground state.", "The measured crystal that matches it was made under high pressure, and may be only metastable at normal pressure.", "In a wide-gap oxide of Ti, V, Nb, Ta, Mo or W, the gap in r²SCAN is typically 0 to 15% below the measured edge of absorption, by our tests."], "values": {"binding_energy_from_the_valence_band_top_eV": 131.34, "binding_energy_shift_eV": -2.86, "initial_state_part_eV": -4.58, "screening_part_eV": 1.72, "binding_energy_from_the_valence_band_top_by_site_eV": {"Sr1": 131.05, "Sr2": 131.49}, "binding_energy_shift_by_site_eV": {"Sr1": -3.15, "Sr2": -2.71}, "initial_state_part_by_site_eV": {"Sr1": -4.88, "Sr2": -4.42}, "screening_part_by_site_eV": {"Sr1": 1.73, "Sr2": 1.71}, "counted_from": "the valence band's top", "reference_counted_from": "the Fermi level"}, "structure": {"cell": {"a": 9.666, "b": 5.585, "c": 13.778, "beta": 103.15}, "sites": [["Sr", "4e", 0, 0.2405, 0.25], ["Sr", "8f", 0.1036, 0.2517, 0.5629], ["W", "8f", 0.1988, 0.259, 0.844], ["O", "4e", 0, 0.7472, 0.25], ["O", "8f", 0.1163, 0.2061, 0.0906], ["O", "8f", 0.1202, 0.4829, 0.9124], ["O", "8f", 0.158, 0.0075, 0.4061], ["O", "8f", 0.2441, 0.4295, 0.2614]], "relaxed_in": "r²SCAN", "starting_structure": "a measured one from the Crystallography Open Database"}, "ground_state": {"method": "r²SCAN", "program": "our DFT code", "energy_above_hull_meV_per_atom": 17, "magnetic_order": "none"}, "run_times": {"this_property": ["Our DFT code, r²SCAN DFPT permittivity and Born charges with their ground state (28 atoms, 30 k-points, 30-point k-mesh for the density and further k-points of its own for the field's response): 34 s on 16 vCPUs (AMD EPYC).", "pydefect, image-charge correction: 1 s on 4 vCPUs (AMD EPYC).", "Its runs, timed or not, include those on its reference."]}}